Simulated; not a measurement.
{"formula": "SrSnSi", "space_group": "C2/m", "property": "plasma frequency and Fermi velocity", "method": {"name": "r²SCAN", "program": "The DFT code and BoltzTraP2 26.3.1", "known_error": "In our tests on 28 metals, its plasma frequencies missed the measured ones by 13% in the median and were mostly too high, most of all in the magnets Fe and FeSn, at 1.7 and 2.6 times the measured."}, "notes": ["BoltzTraP2 interpolated the bands from 2471 irreducible k-points. The sums over the Fermi surface are at 300 K, without spin–orbit coupling. The plasma frequency is Drude's, unscreened. All electrons are taken to have one mean free path λ, which isn't calculated. Correlations that make electrons heavier are left out."], "values": {"plasma_frequency_eV": 1.66, "rms_fermi_velocity_1e5_m_per_s": 4.58, "resistivity_times_mean_free_path_1e-16_ohm_m2": 87.7, "lowest_plasma_frequency_eV": 1.24, "highest_plasma_frequency_eV": 2.17, "resistivity_times_mean_free_path_along_best_axis_1e-16_ohm_m2": 58.0, "resistivity_times_mean_free_path_along_worst_axis_1e-16_ohm_m2": 141}, "structure": {"cell": {"a": 12.138, "b": 4.201, "c": 6.866, "beta": 97.96}, "sites": [["Sr", "4i", 0.1733, 0, 0.2094], ["Sn", "4i", 0.0947, 0, 0.6646], ["Si", "4i", 0.4299, 0, 0.1062]], "relaxed_in": "r²SCAN", "starting_structure": "a calculated one from the Alexandria database"}, "ground_state": {"method": "r²SCAN", "program": "dft", "energy_above_hull_meV_per_atom": 56, "magnetic_order": "none"}, "notes_on_the_results": {"notes": ["The plasma frequency is 2.17 eV at 17° from the normal to the ab plane, 1.42 along b and 1.24 at 17° from a, with a root mean square of 1.66. On their own k-mesh, these sums have 0.15 states per eV and atom at the Fermi level.", "The resistivity times λ is 58.0 × 10⁻¹⁶ Ω m² at 13° from the normal to the ab plane, 101 along b and 141 at 13° from a, with a harmonic mean of 87.7."]}, "run_times": {"this_property": ["r²SCAN single point with band energies, 7 runs (6 atoms, 288 k-points): from 7 s (bands at 137 k-points) to 27 s (bands at 2,471 k-points) on 16 vCPUs (AMD EPYC), summing to 87 s.", "BoltzTraP2, band interpolation and Boltzmann transport, 4 runs (6 atoms, 3 bands): from 3 s (137 irreducible k-points) to 32 s (2,471 irreducible k-points) on 4 vCPUs (AMD EPYC), summing to 45 s.", "Together these used 26 vCPU-minutes."]}}